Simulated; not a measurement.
{"formula": "ScRhF6", "space_group": "R-3", "property": "Seebeck coefficient against doping and temperature", "of": {"carriers": "electrons"}, "method": {"name": "Boltzmann equation at a constant relaxation time, on HSE06's bands with spin–orbit coupling, as our own script fitted them to its levels and r²SCAN's", "program": "The DFT code and BoltzTraP2 26.3.1", "known_error": "In our only tests with gaps over 1 eV in r²SCAN, on three oxides and TiCoSb, whose gaps reach 2.2 eV, it fell short of all 14 measured coefficients, typically by a third."}, "notes": ["BoltzTraP2 interpolated the bands from 294 k-points that symmetry leaves distinct, and misses further points near the edges by about 1 meV.", "Each mass is that of one parabolic band with as many electrons and the same conductivity or Seebeck coefficient.", "The values without an axis are for grains of all orientations side by side.", "While one sign of carrier conducts, the coefficient depends on how the relaxation time changes with energy, and not on its length. The second set of values has scattering in proportion to the density of states, which in doped crystals missed measurements by more, nearly always falling short, and sometimes had the wrong sign.", "Doping only moves the Fermi level in the static crystal's bands, which is crude at 10²¹ per cm³. Phonon drag and polarons are left out, and whether the crystal can be so doped or so heated isn't calculated.", "The remaining notes are on the crystal's structure and ground state.", "In our tests on compounds of Rh, Ir, Pd, Pt or Au with oxygen or a halogen, the gap in r²SCAN was typically 30 to 50% narrower than HSE06's, which may itself be too wide."], "caution": "Some of these results are doubtful; see the notes after them.", "structure": {"cell": {"a": 5.125, "c": 13.944}, "sites": [["Sc", "3a", 0, 0, 0], ["Rh", "3b", 0, 0, 0.5], ["F", "18f", 0.0053, 0.3717, 0.2494]], "relaxed_in": "r²SCAN", "starting_structure": "a calculated one, made by putting other elements into a structure from the Materials Project or the Crystallography Open Database and relaxing it with the learned potential PET-OMat"}, "values": {"net_doping_per_cm3": [1e+18, 1e+19, 1e+20, 1e+21], "seebeck_coefficient_microvolt_per_K": {"300 K": [-748, -549, -351, -154], "600 K": [-803, -605, -406, -208], "900 K": [-833, -635, -436, -237]}, "seebeck_coefficient_with_scattering_by_density_of_states_microvolt_per_K": {"300 K": [-737, -538, -340, -146], "600 K": [-789, -590, -392, -193], "900 K": [-815, -616, -418, -218]}, "seebeck_coefficient_by_axis_microvolt_per_K": {"a": {"300 K": [-748, -549, -351, -154], "600 K": [-803, -605, -406, -208], "900 K": [-833, -634, -436, -237]}, "c": {"300 K": [-748, -549, -351, -154], "600 K": [-803, -605, -406, -208], "900 K": [-834, -635, -437, -238]}}, "conductivity_over_relaxation_time_1e18_per_ohm_m_s": {"300 K": [0.016, 0.16, 1.6, 15], "600 K": [0.014, 0.14, 1.4, 13], "900 K": [0.012, 0.12, 1.2, 11]}, "conductivity_over_relaxation_time_by_axis_1e18_per_ohm_m_s": {"a": {"300 K": [0.015, 0.15, 1.5, 15], "600 K": [0.013, 0.13, 1.3, 13], "900 K": [0.011, 0.11, 1.1, 11]}, "c": {"300 K": [0.017, 0.17, 1.7, 16], "600 K": [0.015, 0.15, 1.5, 14], "900 K": [0.013, 0.13, 1.3, 12]}}, "fermi_level_above_the_conduction_band_bottom_eV": {"300 K": [-0.17, -0.11, -0.05, 0.02], "600 K": [-0.39, -0.27, -0.15, -0.02], "900 K": [-0.62, -0.44, -0.26, -0.07]}, "conductivity_mass_in_electron_masses": {"300 K": [1.8, 1.8, 1.8, 1.9], "600 K": [2.0, 2.0, 2.1, 2.1], "900 K": [2.4, 2.4, 2.4, 2.5]}, "seebeck_mass_in_electron_masses": {"300 K": [7.2, 7.2, 7.1, 6.4], "600 K": [5.5, 5.5, 5.5, 5.1], "900 K": [4.6, 4.6, 4.6, 4.4]}, "highest_power_factor_over_relaxation_time_1e10_W_per_m_K2_s": {"300 K": 37, "600 K": 57, "900 K": 63}, "doping_at_that_power_factor_per_cm3": {"300 K": 8e+20, "600 K": 1e+21, "900 K": 1e+21}, "seebeck_coefficient_at_that_power_factor_microvolt_per_K": {"300 K": -174, "600 K": -208, "900 K": -237}, "gap_of_these_bands_eV": 4.2}, "ground_state": {"method": "r²SCAN", "program": "dft", "energy_above_hull_meV_per_atom": 22, "magnetic_order": "none"}, "notes_on_the_results": {"notes": ["The bands are r²SCAN's, corrected by a fit to HSE06's own levels at 50 k-points. Near the edges the fit misses a point that is left out of it by about 1 meV, on average.", "The bands have a gap of 4.20 eV, against a gap of 2.31 eV in r²SCAN with spin–orbit coupling.", "Within 0.3 eV of their bottom, the conduction bands have minima at the zone-boundary point k = (0, 0.5, 1) (one valley) and at Γ (one valley, 0.01 eV higher). Here k is in the reciprocal axes of the conventional cell. Valleys with a barrier of under 15 meV between them count as one.", "The highest power factor is sought among the dopings of 10¹⁷ to 10²¹ per cm³ that give the coefficient the carriers' own sign, and leave the Fermi level within 0.5 eV of the gap. At 600 and 900 K it is still rising at one of those limits."]}, "run_times": {"this_property": ["r²SCAN+SOC single point with band energies, 3 runs (8 atoms, 98 k-points): from 8 s to 13 s (both of those: bands at 125 k-points) on 16 vCPUs, summing to 31 s.", "r²SCAN+SOC single point with band energies, 2 runs (8 atoms, 98 k-points, bands at 14 k-points): 14 to 19 s each on 4 vCPUs (Intel Xeon).", "Gaussian-process model of a hybrid's correction to the bands, 3 runs: 1 s each on 4 vCPUs (AMD EPYC), summing to 3 s.", "HSE06+SOC single point with band energies, 2 runs (8 atoms, 4×4×4 k-mesh, light settings): 78 s (bands at 20 k-points) and 89 s (bands at 16 k-points) on 16 vCPUs (Intel Xeon).", "BoltzTraP2, band interpolation and Boltzmann transport (8 atoms, 5 bands, 294 irreducible k-points): 4 s on 4 vCPUs (AMD EPYC).", "BoltzTraP2, band interpolation and search for valleys (8 atoms, 5 bands, 294 irreducible k-points): 3 s on 4 vCPUs (AMD EPYC).", "Together these used 56 vCPU-minutes."]}}